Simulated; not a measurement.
{"formula": "C5H4Br13Cu5N", "space_group": "P-1", "property": "band gap", "method": {"name": "HSE06, without phonons or spin–orbit coupling", "program": "dft", "known_error": "In our tests on 44 magnetic insulators of 3d metals, HSE06 missed the measured gap, mostly an edge of absorption, by 0.7 eV on average, and was usually too wide."}, "notes": ["The least direct gap is taken within one spin.", "Coordinates of k are in the reciprocal axes of the conventional cell.", "The remaining notes are on the crystal's structure and ground state.", "r²SCAN binds monovalent Cu in halides too weakly against divalent Cu and the metal, by 0.3 to 0.5 eV for each Cu atom in our tests against measurement. So it makes the real CuCl, CuBr and CuI unstable, and halides with less Cu too stable.", "r²SCAN+rVV10 can choose the wrong magnetic order, or give one to a crystal that really has none."], "caution": "The crystal's structure or ground state is in some doubt; see the notes after the results.", "structure": {"cell": {"a": 9.689, "b": 9.861, "c": 12.816, "alpha": 102.86, "beta": 96.84, "gamma": 98.96}, "sites": [["N", "2i", 0.1992, 0.4, 0.1398], ["H", "2i", 0.0604, 0.3603, 0.2455], ["H", "2i", 0.1187, 0.3708, 0.0742], ["H", "2i", 0.3389, 0.4409, 0.0361], ["H", "2i", 0.5037, 0.5108, 0.376], ["Cu", "2i", 0.0375, 0.8382, 0.2555], ["Cu", "2i", 0.1404, 0.88, 0.536], ["Cu", "2i", 0.2278, 0.9252, 0.8164], ["Cu", "2i", 0.3106, 0.9597, 0.0905], ["Cu", "2i", 0.4498, 0.9833, 0.3626], ["C", "2i", 0.1695, 0.396, 0.2386], ["C", "2i", 0.2797, 0.4362, 0.325], ["C", "2i", 0.3294, 0.4416, 0.1194], ["C", "2i", 0.4169, 0.4801, 0.3088], ["C", "2i", 0.441, 0.4826, 0.2045], ["Br", "2i", 0.025, 0.6904, 0.3846], ["Br", "2i", 0.046, 0.0049, 0.1448], ["Br", "2i", 0.0595, 0.3686, 0.8872], ["Br", "2i", 0.1473, 0.0341, 0.4141], ["Br", "2i", 0.1496, 0.7278, 0.659], ["Br", "2i", 0.2125, 0.7671, 0.9351], ["Br", "2i", 0.2421, 0.4277, 0.4634], ["Br", "2i", 0.256, 0.0751, 0.689], ["Br", "2i", 0.3303, 0.7962, 0.2084], ["Br", "2i", 0.3526, 0.1123, 0.9687], ["Br", "2i", 0.3754, 0.4594, 0.8214], ["Br", "2i", 0.443, 0.8246, 0.4821], ["Br", "2i", 0.4546, 0.1387, 0.2416]], "relaxed_in": "r²SCAN+rVV10", "starting_structure": "a measured one from the Crystallography Open Database"}, "values": {"band_gap_eV": 1.74, "gap_type": "between opposite spins", "valence_top_at": "Γ", "conduction_bottom_at": "zone-boundary point k = (0, 0, 0.5)", "least_direct_gap_eV": 1.9, "least_direct_gap_at": "zone-boundary point k = (0.5, 0, 0)", "sizes_of_the_largest_moments_within_atomic_spheres_μB": {"Cu": 0.57, "Br": 0.16}}, "ground_state": {"method": "r²SCAN+rVV10", "program": "dft", "energy_above_hull_meV_per_atom": 113, "band_gap_eV": 0.51, "magnetic_order": "ferrimagnetic", "kind_of_order_is_decided_in_this_method": false}, "notes_on_the_results": {"notes": ["The valence top is in the majority spin, and the conduction bottom in the other.", "At their nearest, the two edges' k-points lie 0.25 Å⁻¹ apart.", "The remaining notes are on the crystal's structure and ground state.", "The magnetic order is undecided, since the lowest states are too close to rank with confidence.", "The gap depends on the order: in r²SCAN+rVV10 and on the same k-points, another state, with opposed spins and no net moment, has a gap that is 0.10 eV wider."]}, "run_times": {"this_property": ["HSE06 single point with band energies (56 atoms, 6 k-points, bands at 7 k-points, spin-polarised): 3.5 min on 32 vCPUs (Intel Xeon)."]}}